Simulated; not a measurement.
{"formula": "CaYCuSe3", "space_group": "Cmcm", "property": "surface energy and band edges", "of": {"face": "(0 0 1)", "termination": "half a plane of CaCuSe, with Se at 1.88 Å beneath it as cut"}, "method": {"name": "r²SCAN on a slab, with HSE06 for the band edges that are marked so", "program": "dft", "known_error": "In our tests on ten faces, ionisation energies were on average 0.4 eV off in HSE06 and 0.8 in r²SCAN, and up to 1.1 and 1.7 too low (MgO), and seven faces' affinities 0.3 and 0.4 eV off on average, and up to 0.9 and 1.2; the surface energy is untested."}, "notes": ["The band edges are the crystal's own, and leave out the face's states in the gap.", "The cut leaves half of one plane on each side, and a face that ends in a whole plane can have very different values.", "The cut breaks 7.6 Ca–Se (3.05 Å), 3.8 Cu–Se (2.43 Å) and 3.8 Y–Se (2.90 Å) bonds per nm², besides 7.6 Y–Cu (3.34 Å) and 3.8 Ca–Se (3.76 Å) contacts, for the two new faces together.", "The slab is bare and stoichiometric. A learned potential (PET-OMat) chose its cut and starting positions, from which r²SCAN relaxed it, with its middle held. A reconstruction may have been missed.", "The remaining notes are on the crystal's structure and ground state.", "r²SCAN puts Cu's and Ag's filled d levels too high, so such a compound's gap is typically 0.6 to 1.1 eV too narrow, and can close."], "structure": {"cell": {"a": 3.994, "b": 13.166, "c": 10.63}, "sites": [["Ca", "4c", 0, 0.2432, 0.25], ["Y", "4a", 0, 0, 0], ["Cu", "4c", 0, 0.5245, 0.25], ["Se", "4c", 0, 0.9126, 0.25], ["Se", "8f", 0, 0.3579, 0.5735]], "relaxed_in": "r²SCAN", "starting_structure": "a calculated one, made by putting other elements into a structure from the Materials Project or the Crystallography Open Database and relaxing it with the learned potential PET-OMat", "slab": {"atoms": 48, "thickness_A": 21.3, "surface_cell": {"a": 3.99, "b": 13.17, "gamma": 90.0}}}, "values": {"surface_energy_J_per_m2": 0.54, "ionisation_energy_eV": 5.19, "electron_affinity_eV": 3.88, "ionisation_energy_hse06_eV": 5.62, "electron_affinity_hse06_eV": 3.78, "gap_at_face_eV": 0.81, "filled_surface_states_above_valence_top_eV": 0.5, "tensile_surface_stress_averaged_over_directions_N_per_m": -0.2, "outer_atoms_move_out_from_slab_middle_A": {"Ca": -0.84, "Se": 0.1, "Cu": -0.31}}, "ground_state": {"method": "r²SCAN", "program": "dft", "energy_above_hull_meV_per_atom": 0, "magnetic_order": "none"}, "run_times": {"this_property": ["The learned potential PET-OMat, first guess at the structure, which DFT may not use (12 atoms): 8 s on 4 vCPUs (AMD EPYC).", "The learned potential PET-OMat, screening and relaxations of candidate slabs, 3 runs (at most 128 atoms): from 34 s (1 face) to 6.2 min (14 faces) on 16 vCPUs (AMD EPYC), summing to 8.0 min.", "r²SCAN relaxation in a fixed cell, 3 runs (cell with vacuum): from 34 s (24 atoms, 10 k-points, 6 steps) to 67 s (24 atoms, 10 k-points, 5 steps) on 4 vCPUs (AMD EPYC 9R45), summing to 2.6 min.", "r²SCAN single point, 6 runs: from 20 s (12 atoms, 144 k-points) to 79 s (36 atoms, 16 k-points, cell with vacuum) on 4 vCPUs (AMD EPYC), summing to 4.3 min.", "r²SCAN relaxation in a fixed cell, 3 runs (cell with vacuum): from 57 s (36 atoms, 18 k-points, 5 steps) to 2.7 min (60 atoms, 12 k-points, 7 steps) on 16 vCPUs (Intel Xeon), summing to 5.6 min.", "r²SCAN single point, 4 runs: from 25 s (36 atoms, 24 k-points, cell with vacuum) to 95 s (60 atoms, 16 k-points, cell with vacuum) on 16 vCPUs (Intel Xeon), summing to 3.9 min.", "r²SCAN single point, 3 runs (cell with vacuum): from 74 s to 99 s (both of those: 24 atoms, 10 k-points) on 4 vCPUs (Intel Xeon), summing to 4.4 min.", "r²SCAN single point with band energies, 3 runs (bands at 21 k-points, cell with vacuum): from 71 s (36 atoms, 24 k-points) to 3.0 min (60 atoms, 16 k-points) on 16 vCPUs (Intel Xeon), summing to 6.8 min.", "r²SCAN single point with band energies, 2 runs (12 atoms, bands at 1 k-point): 19 s (24 k-points) and 26 s (81 k-points) on 4 vCPUs (Intel Xeon).", "HSE06 single point with band energies (12 atoms, 81 k-points, bands at 2 k-points): 58 s on 16 vCPUs (Intel Xeon).", "HSE06 single point, 3 runs (cell with vacuum): from 82 s to 3.3 min (both of those: 24 atoms, 10 k-points) on 16 vCPUs, summing to 6.3 min.", "Together these used 9.2 vCPU-hours.", "These runs were for 3 cuts of its faces together."]}}